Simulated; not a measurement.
{"material": "YIr on InGaP₂(001)", "family": "metallic compounds on III–V and II–VI semiconductors", "design": {"semiconductor": "InGaP2", "face": "(001)", "contact": "YIr"}, "name": "YIr on InGaP₂(001)", "semiconductor": "InGaP2", "semiconductor_face": "(001)", "contact": "YIr", "contact_structure": "relaxed from COD 1523282", "contact_space_group": "Pm-3m", "spin": "none, so any magnetic order is left out", "terminating_element": null, "segregated_element": null, "method": "Periodic cells of alternating semiconductor and contact, each with two interfaces and its own orientation of the contact, which takes the strain. The learned potential PET-MAD chose each cell's endings and arrangement. Our DFT code then relaxed all but the semiconductor's middle in r²SCAN (PAW, 480 eV). A barrier joins r²SCAN's Fermi level to the bulk's HSE06 band edges through the electrostatic potential in that middle, with spin–orbit coupling in the valence edge. It and the interface energy are means of the cell's two interfaces. The interface energy is against the bulk semiconductor and the strained contact, whose strain energy is the learned potential's, at the chemical potentials given, and against the pure element for any added atoms. A relaxation has settled once its forces are under 0.12 eV/Å and the next step promises under 0.03 eV, or once they are under 0.35 eV/Å and two steps have gained under 0.03 eV.", "check_against_measurements": {"summary": "This method failed its comparison with measurements on such contacts. Against 47 published barriers of cleanly laid contacts on III–V crystals, nearly all pure metals and two on an antimony-covered face, it was 0.30 eV off (root mean square), and 0.19 eV too low on average. The difference between two contacts on one crystal was 0.22 eV off, which is worse than the 0.17 eV of predicting none, though the difference between two semiconductors under one metal did beat that. These compounds, the ordered alloys and interface energies are unchecked. So these values are this method's, and aren't known to be a real contact's.", "properties": {}}, "notes": ["every interface is clean and at 0 K; the search lets the outer 3 to 4 Å of each crystal mix, which for a reactive metal can take up most or all of the contact, as that may be only 11 Å thick", "the search is short and can miss the lowest arrangement, and the barriers have no image lowering or band bending", "the k-mesh is shifted to leave out the zone's centre, so states at a band's very edge aren't sampled; a negative barrier means that the Fermi level lies in the band, and its size is rough", "VASP supplied the band edges' small steps from the k-mesh to the true extrema, and the spin–orbit shift", "InGaP₂ is an ordered crystal, which stands for the alloy with equal parts"], "caution": "Some of these results are doubtful; see the notes after them.", "electron_barrier_eV": 0.49, "hole_barrier_eV": 1.24, "hse06_band_gap_eV": 1.73, "interface_energy_J_per_m2": -0.6, "values_are": "means over the cells", "cells_without_a_result": 0, "barrier_standard_error_eV": 0.07, "barrier_standard_error_is": "from the 0.14 eV by which such a contact's cells usually scatter", "chemical_potentials_against_the_elements_eV": {"In": -0.56, "Ga": -0.56, "P": -0.28, "Y": -0.88, "Ir": -0.88}, "cells": [{"contact_face": "(110)", "contact_strains_percent": [1.5, -4.3], "area_angstrom2": 96.1, "formula": "Ga31In24Ir29P60Y36", "electron_barrier_eV": 0.49, "hole_barrier_eV": 1.24, "interface_energy_J_per_m2": -0.73, "rough_electron_barriers_at_the_semiconductors_upper_and_lower_faces_from_the_field_in_its_middle_eV": [0.35, 0.63], "k_mesh": [4, 2, 1], "largest_force_eV_per_angstrom": 0.076, "relaxation_settled": true, "thickest_mixed_layer_angstrom": 4.1, "contact_atoms": 65, "contact_atoms_over_3.6_angstrom_from_the_semiconductors": 27, "structure_from_the_learned_potential": {"lattice_angstrom": [[8.004, 0.0, 0.0], [0.0, 12.006, 0.0], [0.685, 3.642, 40.694]], "species": ["Ir", "Y", "Y", "Y", "Y", "Ir", "Y", "Ir", "Ir", "Ir", "Y", "Ir", "P", "Ir", "P", "P", "Ir", "Y", "Y", "Y", "Y", "P", "Y", "Y", "P", "P", "Ga", "Ga", "Ga", "Ga", "Ga", "Ga", "Ga", "Y", "P", "P", "P", "P", "P", "P", "In", "In", "In", "In", "In", "In", "P", "P", "P", "P", "P", "P", "Ga", "Ga", "Ga", "Ga", "Ga", "Ga", "P", "P", "P", "P", "P", "P", "In", "In", "In", "In", "In", "In", "P", "P", "P", "P", "P", "P", "Ga", "Ga", "Ga", "Ga", "Ga", "Ga", "P", "P", "P", "P", "P", "P", "In", "In", "In", "In", "In", "In", "P", "P", "P", "P", "P", "P", "Ga", "Ga", "Ga", "Ga", "Ga", "Ga", "P", "P", "P", "P", "P", "P", "In", "In", "In", "In", "In", "In", "P", "P", "P", "P", "P", "P", "Ga", "Ga", "Ga", "Ga", "Ga", "Y", "Ga", "Y", "Y", "P", "Y", "P", "Ir", "Ir", "Y", "Ir", "P", "P", "P", "P", "Ir", "Y", "Ir", "Y", "Ir", "Ir", "Y", "Y", "Ir", "Y", "Ir", "Y", "Ir", "Ir", "Ir", "Ir", "Ir", "Ir", "Y", "Y", "Y", "Y", "Y", "Y", "Ir", "Ir", "Ir", "Ir", "Ir", "Ir", "Y", "Y", "Y", "Y", "Y", "Y"], "cartesian_positions_angstrom": [[5.039, 1.046, -17.172], [4.982, 10.029, -17.108], [7.684, 8.019, -17.058], [2.238, 5.943, -17.084], [4.9, 4.032, -17.065], [2.357, 2.925, -17.116], [2.376, 0.022, -16.998], [7.527, 4.933, -17.044], [2.4, 8.79, -17.004], [4.984, 7.113, -16.988], [7.716, 2.115, -16.782], [7.495, 11.257, -16.694], [0.987, 9.972, -15.439], [3.822, 1.951, -15.05], [0.014, 6.002, -15.014], [4.11, 5.97, -14.993], [3.346, 10.1, -14.75], [5.957, 0.146, -14.421], [5.786, 8.126, -14.214], [2.052, 3.916, -14.202], [1.922, 7.777, -13.943], [7.988, 2.106, -13.833], [5.952, 3.932, -13.821], [1.979, 0.171, -13.417], [4.119, 2.0, -12.749], [4.463, 10.254, -12.721], [4.481, 6.092, -12.576], [7.496, 6.024, -12.556], [7.475, 10.754, -12.088], [7.916, 8.325, -11.452], [4.137, 8.245, -11.378], [3.95, 3.952, -11.314], [4.173, 0.122, -11.216], [7.875, 2.026, -11.14], [1.944, 0.091, -10.335], [1.843, 3.972, -10.293], [6.025, 3.902, -10.178], [2.021, 8.101, -10.23], [6.173, 11.98, -10.059], [6.041, 8.014, -9.981], [1.971, 5.996, -8.695], [1.968, 10.103, -8.663], [2.08, 2.068, -8.598], [6.008, 5.913, -8.57], [6.01, 10.005, -8.438], [5.968, 2.024, -8.44], [8.054, 10.021, -7.006], [0.052, 1.998, -7.028], [0.018, 5.997, -7.051], [3.939, 10.032, -7.033], [3.975, 1.989, -6.98], [3.964, 5.984, -7.072], [0.0, 0.0, -5.714], [0.0, 4.002, -5.714], [0.0, 8.004, -5.714], [4.002, 12.006, -5.714], [4.002, 4.002, -5.714], [4.002, 8.004, -5.714], [6.003, 0.0, -4.406], [6.003, 4.002, -4.406], [6.003, 8.004, -4.406], [2.001, 12.006, -4.406], [2.001, 4.002, -4.406], [2.001, 8.004, -4.406], [6.003, 10.005, -2.857], [6.003, 2.001, -2.857], [6.003, 6.003, -2.857], [2.001, 10.005, -2.857], [2.001, 2.001, -2.857], [2.001, 6.003, -2.857], [8.004, 10.005, -1.308], [0.0, 2.001, -1.308], [0.0, 6.003, -1.308], [4.002, 10.005, -1.308], [4.002, 2.001, -1.308], [4.002, 6.003, -1.308], [0.0, 0.0, 0.0], [0.0, 4.002, 0.0], [0.0, 8.004, 0.0], [4.002, 12.006, 0.0], [4.002, 4.002, 0.0], [4.002, 8.004, 0.0], [6.003, 0.0, 1.308], [6.003, 4.002, 1.308], [6.003, 8.004, 1.308], [2.001, 12.006, 1.308], [2.001, 4.002, 1.308], [2.001, 8.004, 1.308], [6.003, 10.005, 2.857], [6.003, 2.001, 2.857], [6.003, 6.003, 2.857], [2.001, 10.005, 2.857], [2.001, 2.001, 2.857], [2.001, 6.003, 2.857], [8.004, 10.005, 4.406], [0.0, 2.001, 4.406], [0.0, 6.003, 4.406], [4.002, 10.005, 4.406], [4.002, 2.001, 4.406], [4.002, 6.003, 4.406], [0.0, 0.0, 5.714], [0.0, 4.002, 5.714], [0.0, 8.004, 5.714], [4.002, 12.006, 5.714], [4.002, 4.002, 5.714], [4.002, 8.004, 5.714], [5.997, 0.025, 7.099], [5.994, 3.892, 7.049], [6.001, 8.052, 7.022], [2.015, 12.014, 7.024], [2.004, 3.936, 7.001], [2.0, 8.086, 7.004], [2.013, 6.015, 8.368], [5.982, 5.976, 8.407], [1.936, 10.065, 8.611], [1.938, 1.968, 8.611], [6.032, 10.021, 8.64], [5.97, 1.974, 8.77], [0.023, 6.029, 9.969], [3.962, 5.934, 10.007], [3.992, 9.936, 10.227], [0.034, 1.887, 10.264], [0.013, 9.951, 10.266], [3.876, 1.968, 10.359], [0.456, 4.03, 11.129], [3.14, 7.824, 11.263], [3.228, 11.908, 11.438], [0.675, 7.959, 11.414], [3.194, 4.148, 11.515], [6.065, 6.375, 11.969], [0.286, 10.625, 12.653], [5.154, 9.961, 12.913], [0.716, 1.652, 13.042], [6.87, 3.95, 13.108], [4.742, 1.819, 13.329], [3.856, 7.06, 13.539], [4.511, 4.563, 13.595], [2.517, 11.459, 13.672], [1.212, 5.652, 13.697], [7.758, 8.235, 13.739], [6.673, 11.983, 14.06], [1.603, 9.473, 14.429], [2.727, 3.52, 14.654], [5.794, 7.792, 14.806], [3.812, 8.969, 15.143], [6.997, 3.666, 16.01], [7.061, 6.505, 16.197], [4.426, 11.763, 16.139], [4.303, 2.803, 16.25], [7.102, 0.791, 16.254], [4.268, 5.75, 16.246], [7.089, 9.88, 16.246], [1.62, 4.665, 16.4], [1.723, 1.547, 16.304], [1.765, 10.687, 16.407], [1.596, 7.618, 16.518], [3.072, 0.663, 18.684], [3.05, 6.666, 18.754], [0.368, 2.691, 18.68], [5.749, 10.729, 18.667], [0.383, 8.808, 18.754], [5.712, 4.69, 18.586], [0.384, 11.73, 18.826], [0.325, 5.642, 18.839], [5.726, 1.723, 18.711], [3.123, 9.688, 18.707], [5.767, 7.696, 18.641], [3.032, 3.656, 18.792], [1.723, 10.695, 21.228], [1.707, 4.68, 21.283], [7.047, 0.68, 21.221], [4.358, 8.651, 21.157], [7.03, 6.701, 21.242], [4.384, 2.676, 21.198], [7.012, 9.677, 21.213], [7.084, 3.679, 21.211], [4.386, 11.657, 21.142], [1.677, 7.664, 21.183], [4.391, 5.661, 21.113], [1.726, 1.678, 21.263]]}, "structure_relaxed_in_r2scan": {"lattice_angstrom": [[8.004, 0.0, 0.0], [0.0, 12.006, 0.0], [0.715, 3.68, 40.692]], "species": ["Ir", "Y", "Y", "Y", "Y", "Ir", "Y", "Ir", "Ir", "Ir", "Y", "Ir", "P", "Ir", "P", "P", "Ir", "Y", "Y", "Y", "Y", "P", "Y", "Y", "P", "P", "Ga", "Ga", "Ga", "Ga", "Ga", "Ga", "Ga", "Y", "P", "P", "P", "P", "P", "P", "In", "In", "In", "In", "In", "In", "P", "P", "P", "P", "P", "P", "Ga", "Ga", "Ga", "Ga", "Ga", "Ga", "P", "P", "P", "P", "P", "P", "In", "In", "In", "In", "In", "In", "P", "P", "P", "P", "P", "P", "Ga", "Ga", "Ga", "Ga", "Ga", "Ga", "P", "P", "P", "P", "P", "P", "In", "In", "In", "In", "In", "In", "P", "P", "P", "P", "P", "P", "Ga", "Ga", "Ga", "Ga", "Ga", "Ga", "P", "P", "P", "P", "P", "P", "In", "In", "In", "In", "In", "In", "P", "P", "P", "P", "P", "P", "Ga", "Ga", "Ga", "Ga", "Ga", "Y", "Ga", "Y", "Y", "P", "Y", "P", "Ir", "Ir", "Y", "Ir", "P", "P", "P", "P", "Ir", "Y", "Ir", "Y", "Ir", "Ir", "Y", "Y", "Ir", "Y", "Ir", "Y", "Ir", "Ir", "Ir", "Ir", "Ir", "Ir", "Y", "Y", "Y", "Y", "Y", "Y", "Ir", "Ir", "Ir", "Ir", "Ir", "Ir", "Y", "Y", "Y", "Y", "Y", "Y"], "cartesian_positions_angstrom": [[5.088, 1.017, -17.176], [5.008, 10.024, -17.114], [7.702, 8.033, -17.059], [2.257, 6.005, -17.11], [4.903, 4.027, -17.096], [2.376, 2.959, -17.127], [2.422, 0.05, -16.961], [7.521, 4.931, -17.049], [2.358, 8.898, -17.071], [5.029, 7.127, -17.029], [7.738, 2.08, -16.863], [7.589, 11.158, -16.789], [0.987, 10.001, -15.356], [3.906, 1.929, -15.025], [0.078, 6.009, -15.026], [4.129, 6.03, -15.02], [3.364, 10.082, -14.761], [6.028, 0.148, -14.462], [5.859, 8.148, -14.212], [2.14, 3.894, -14.317], [1.961, 7.792, -13.976], [8.074, 2.084, -13.937], [6.088, 3.947, -14.026], [2.073, 0.193, -13.36], [4.317, 1.998, -12.752], [4.494, 10.241, -12.748], [4.579, 6.052, -12.612], [7.498, 5.948, -12.52], [7.421, 10.814, -12.046], [7.875, 8.328, -11.505], [4.163, 8.209, -11.405], [3.994, 3.924, -11.333], [4.219, 0.114, -11.216], [7.795, 2.103, -11.24], [1.956, 0.113, -10.334], [1.851, 3.965, -10.317], [6.013, 3.919, -10.099], [2.009, 8.094, -10.283], [6.205, 11.973, -10.029], [6.044, 8.023, -9.972], [1.972, 5.996, -8.748], [1.965, 10.097, -8.715], [2.073, 2.07, -8.63], [6.002, 5.928, -8.544], [6.001, 10.002, -8.425], [5.978, 2.026, -8.416], [8.064, 10.017, -7.005], [0.066, 1.997, -7.013], [0.037, 6.002, -7.047], [3.92, 10.028, -7.03], [3.961, 1.986, -6.973], [3.945, 5.99, -7.064], [0.0, 0.0, -5.714], [0.0, 4.002, -5.714], [0.0, 8.004, -5.714], [4.002, 12.006, -5.714], [4.002, 4.002, -5.714], [4.002, 8.004, -5.714], [6.003, 0.0, -4.406], [6.003, 4.002, -4.406], [6.003, 8.004, -4.406], [2.001, 12.006, -4.406], [2.001, 4.002, -4.406], [2.001, 8.004, -4.406], [6.003, 10.005, -2.857], [6.003, 2.001, -2.857], [6.003, 6.003, -2.857], [2.001, 10.005, -2.857], [2.001, 2.001, -2.857], [2.001, 6.003, -2.857], [8.004, 10.005, -1.308], [0.0, 2.001, -1.308], [0.0, 6.003, -1.308], [4.002, 10.005, -1.308], [4.002, 2.001, -1.308], [4.002, 6.003, -1.308], [0.0, 0.0, 0.0], [0.0, 4.002, 0.0], [0.0, 8.004, 0.0], [4.002, 12.006, 0.0], [4.002, 4.002, 0.0], [4.002, 8.004, 0.0], [6.003, 0.0, 1.308], [6.003, 4.002, 1.308], [6.003, 8.004, 1.308], [2.001, 12.006, 1.308], [2.001, 4.002, 1.308], [2.001, 8.004, 1.308], [6.003, 10.005, 2.857], [6.003, 2.001, 2.857], [6.003, 6.003, 2.857], [2.001, 10.005, 2.857], [2.001, 2.001, 2.857], [2.001, 6.003, 2.857], [8.004, 10.005, 4.406], [0.0, 2.001, 4.406], [0.0, 6.003, 4.406], [4.002, 10.005, 4.406], [4.002, 2.001, 4.406], [4.002, 6.003, 4.406], [0.0, 0.0, 5.714], [0.0, 4.002, 5.714], [0.0, 8.004, 5.714], [4.002, 12.006, 5.714], [4.002, 4.002, 5.714], [4.002, 8.004, 5.714], [5.998, 0.014, 7.087], [5.995, 3.906, 7.035], [6.0, 8.051, 7.02], [2.017, 12.016, 7.02], [2.002, 3.937, 7.0], [1.997, 8.103, 7.002], [1.999, 6.024, 8.368], [5.968, 5.977, 8.429], [1.94, 10.077, 8.643], [1.956, 1.965, 8.626], [6.031, 10.012, 8.666], [5.969, 1.977, 8.758], [0.015, 6.031, 9.959], [3.931, 5.93, 9.99], [3.997, 9.932, 10.247], [0.026, 1.897, 10.238], [0.012, 9.957, 10.284], [3.897, 1.964, 10.345], [0.44, 4.038, 11.128], [3.122, 7.807, 11.264], [3.173, 11.916, 11.441], [0.648, 7.945, 11.398], [3.208, 4.125, 11.493], [6.055, 6.384, 11.994], [0.225, 10.592, 12.711], [5.122, 9.941, 12.962], [0.621, 1.624, 13.044], [6.801, 3.937, 13.092], [4.676, 1.796, 13.41], [3.804, 7.01, 13.529], [4.469, 4.6, 13.57], [2.474, 11.498, 13.672], [1.209, 5.642, 13.692], [7.774, 8.231, 13.736], [6.608, 11.969, 14.042], [1.673, 9.466, 14.401], [2.77, 3.547, 14.686], [5.891, 7.824, 14.88], [3.868, 8.887, 15.133], [7.02, 3.716, 15.981], [7.143, 6.494, 16.215], [4.414, 11.742, 16.181], [4.317, 2.821, 16.262], [7.067, 0.893, 16.179], [4.325, 5.774, 16.25], [7.152, 9.943, 16.226], [1.654, 4.665, 16.396], [1.733, 1.551, 16.266], [1.797, 10.676, 16.381], [1.659, 7.637, 16.499], [3.077, 0.688, 18.678], [3.105, 6.697, 18.754], [0.391, 2.726, 18.657], [5.757, 10.754, 18.65], [0.41, 8.81, 18.75], [5.74, 4.713, 18.61], [0.399, 11.763, 18.801], [0.367, 5.679, 18.846], [5.746, 1.755, 18.698], [3.14, 9.71, 18.725], [5.794, 7.74, 18.63], [3.053, 3.685, 18.799], [1.748, 10.748, 21.209], [1.759, 4.713, 21.299], [7.072, 0.711, 21.21], [4.397, 8.703, 21.163], [7.077, 6.744, 21.228], [4.415, 2.699, 21.209], [7.056, 9.715, 21.198], [7.108, 3.707, 21.165], [4.418, 11.706, 21.122], [1.726, 7.708, 21.177], [4.439, 5.696, 21.124], [1.747, 1.742, 21.24]]}}, {"contact_face": "(110)", "contact_strains_percent": [1.5, -4.3], "area_angstrom2": 96.1, "formula": "Ga30In24Ir28P61Y35", "electron_barrier_eV": 0.45, "hole_barrier_eV": 1.29, "interface_energy_J_per_m2": -0.58, "rough_electron_barriers_at_the_semiconductors_upper_and_lower_faces_from_the_field_in_its_middle_eV": [0.38, 0.51], "k_mesh": [6, 2, 1], "largest_force_eV_per_angstrom": 0.034, "relaxation_settled": true, "thickest_mixed_layer_angstrom": 2.6, "contact_atoms": 63, "contact_atoms_over_3.6_angstrom_from_the_semiconductors": 30, "structure_from_the_learned_potential": {"lattice_angstrom": [[4.002, 4.002, 0.0], [-12.006, 12.006, 0.0], [2.597, 1.201, 40.283]], "species": ["Ir", "Ir", "Ir", "Ir", "Y", "Y", "Y", "Y", "Y", "Ir", "Y", "Ir", "P", "P", "Y", "Ga", "P", "Y", "Ir", "P", "Y", "Ir", "P", "Y", "P", "Y", "Y", "Ga", "Ga", "Ga", "Ga", "Ga", "P", "P", "P", "P", "P", "P", "In", "In", "In", "In", "In", "In", "P", "P", "P", "P", "P", "P", "Ga", "Ga", "Ga", "Ga", "Ga", "Ga", "P", "P", "P", "P", "P", "P", "In", "In", "In", "In", "In", "In", "P", "P", "P", "P", "P", "P", "Ga", "Ga", "Ga", "Ga", "Ga", "Ga", "P", "P", "P", "P", "P", "P", "In", "In", "In", "In", "In", "In", "P", "P", "P", "P", "P", "P", "Ga", "Ga", "Ga", "Ga", "Ga", "Ga", "P", "P", "P", "P", "P", "P", "In", "In", "In", "In", "In", "In", "P", "P", "P", "P", "P", "P", "Ga", "Ga", "Ga", "Ga", "Ga", "Ga", "Y", "Y", "P", "P", "P", "P", "P", "Y", "Ir", "Y", "Ir", "Y", "P", "P", "Y", "Y", "Ir", "Y", "Y", "Ir", "Y", "Ir", "Y", "Ir", "Ir", "Ir", "Ir", "Ir", "Ir", "Ir", "Ir", "Ir", "Y", "Y", "Y", "Y", "Y", "Y", "Ir", "Ir", "Ir", "Ir", "Ir", "Ir", "Y", "Y", "Y", "Y", "Y", "Y"], "cartesian_positions_angstrom": [[-9.992, 12.668, -16.949], [-6.626, 11.888, -16.791], [-3.705, 6.836, -16.697], [-0.465, 6.209, -16.574], [-5.502, 9.033, -16.526], [-2.002, 9.163, -16.539], [0.92, 3.607, -16.462], [-2.511, 4.187, -16.436], [-8.733, 10.098, -16.514], [-0.924, 1.482, -16.462], [-7.949, 14.476, -16.399], [-3.902, 11.409, -15.67], [-4.15, 5.781, -14.523], [-0.582, 5.272, -14.429], [-10.756, 13.076, -14.419], [-2.822, 7.695, -14.313], [-4.162, 9.589, -13.994], [-6.376, 11.314, -14.089], [-0.339, 7.553, -13.917], [-8.122, 9.064, -13.846], [-1.773, 2.241, -13.78], [3.172, 3.341, -13.599], [0.806, 3.711, -13.405], [-6.037, 7.325, -13.264], [-8.341, 13.006, -13.16], [-10.12, 10.403, -12.393], [-2.409, 5.733, -12.244], [-0.229, 0.351, -11.466], [0.068, 7.174, -11.458], [-7.805, 9.089, -11.284], [0.204, 4.576, -11.202], [-7.972, 11.825, -11.06], [-5.889, 8.042, -10.438], [-1.974, 7.876, -10.359], [-1.939, 3.892, -10.169], [-5.855, 12.176, -10.155], [-10.168, 12.022, -10.034], [2.049, 4.056, -9.909], [-2.023, 9.974, -8.814], [-5.874, 9.967, -8.692], [-2.063, 6.062, -8.6], [1.991, 2.011, -8.486], [-10.005, 10.033, -8.434], [-2.018, 2.05, -8.406], [-3.936, 9.999, -7.085], [-7.905, 10.022, -7.066], [-0.082, 6.002, -7.008], [-4.081, 5.997, -7.091], [-8.016, 13.995, -6.971], [0.01, 2.012, -6.959], [-8.004, 8.004, -5.714], [-8.004, 12.006, -5.714], [-4.002, 4.002, -5.714], [-4.002, 8.004, -5.714], [0.0, 0.0, -5.714], [0.0, 4.002, -5.714], [-6.003, 12.006, -4.406], [-10.005, 12.006, -4.406], [-2.001, 8.004, -4.406], [-6.003, 8.004, -4.406], [2.001, 4.002, -4.406], [-2.001, 4.002, -4.406], [-6.003, 10.005, -2.857], [-10.005, 10.005, -2.857], [-2.001, 6.003, -2.857], [-6.003, 6.003, -2.857], [-10.005, 14.007, -2.857], [-2.001, 2.001, -2.857], [-4.002, 10.005, -1.308], [-8.004, 10.005, -1.308], [0.0, 6.003, -1.308], [-4.002, 6.003, -1.308], [-8.004, 14.007, -1.308], [0.0, 2.001, -1.308], [-8.004, 8.004, 0.0], [-8.004, 12.006, 0.0], [-4.002, 4.002, 0.0], [-4.002, 8.004, 0.0], [0.0, 0.0, 0.0], [0.0, 4.002, 0.0], [-6.003, 12.006, 1.308], [-10.005, 12.006, 1.308], [-2.001, 8.004, 1.308], [-6.003, 8.004, 1.308], [2.001, 4.002, 1.308], [-2.001, 4.002, 1.308], [-6.003, 10.005, 2.857], [-10.005, 10.005, 2.857], [-2.001, 6.003, 2.857], [-6.003, 6.003, 2.857], [-10.005, 14.007, 2.857], [-2.001, 2.001, 2.857], [-4.002, 10.005, 4.406], [-8.004, 10.005, 4.406], [0.0, 6.003, 4.406], [-4.002, 6.003, 4.406], [-8.004, 14.007, 4.406], [0.0, 2.001, 4.406], [-8.004, 8.004, 5.714], [-8.004, 12.006, 5.714], [-4.002, 4.002, 5.714], [-4.002, 8.004, 5.714], [0.0, 0.0, 5.714], [0.0, 4.002, 5.714], [-5.994, 12.018, 6.993], [-10.01, 11.99, 7.023], [-1.991, 7.947, 7.072], [-5.99, 7.972, 6.994], [1.965, 4.078, 7.025], [-1.989, 4.004, 7.088], [-6.016, 9.998, 8.465], [1.961, 2.049, 8.492], [-5.969, 5.993, 8.528], [-6.079, 13.972, 8.586], [2.007, 6.026, 8.677], [-1.94, 5.967, 8.693], [-7.946, 10.066, 10.03], [-4.01, 10.008, 10.054], [-8.098, 14.118, 10.112], [0.062, 1.481, 10.223], [-4.056, 6.007, 10.2], [0.023, 5.97, 10.411], [-9.241, 12.314, 11.034], [-8.066, 8.074, 11.159], [-4.102, 8.075, 11.38], [-0.268, 8.01, 11.531], [1.939, 5.086, 11.831], [0.247, 2.852, 12.054], [-7.426, 15.196, 12.644], [-7.713, 10.536, 12.904], [-6.051, 8.272, 12.864], [-5.747, 12.521, 12.841], [-2.346, 8.078, 13.021], [-9.566, 13.51, 13.34], [-2.866, 3.979, 13.455], [-4.092, 10.41, 13.703], [-1.303, 2.285, 13.835], [-4.425, 6.142, 13.838], [1.654, 3.625, 13.967], [-0.615, 5.623, 13.957], [-9.389, 11.727, 14.633], [3.378, 4.563, 15.244], [-5.781, 12.91, 15.844], [-6.268, 8.707, 16.097], [1.556, 5.219, 16.411], [-2.779, 8.22, 16.244], [-3.436, 3.854, 16.305], [-10.906, 11.559, 16.317], [-9.18, 13.972, 16.318], [-7.917, 11.114, 16.307], [-0.237, 3.139, 16.447], [-4.212, 10.648, 16.425], [-4.838, 6.28, 16.531], [-1.383, 5.762, 16.622], [-7.332, 13.768, 18.599], [-8.039, 9.113, 18.557], [1.385, 2.566, 18.78], [-1.21, 7.957, 18.815], [-1.859, 3.287, 18.844], [-4.584, 8.535, 18.734], [-9.328, 11.752, 18.808], [-6.009, 11.066, 18.752], [3.403, 4.554, 18.742], [-3.211, 5.946, 18.897], [0.138, 5.333, 18.989], [-2.604, 10.597, 18.826], [-7.673, 11.496, 21.224], [-4.31, 10.88, 21.208], [-10.97, 12.226, 21.296], [-1.55, 5.643, 21.417], [1.85, 4.968, 21.414], [-4.934, 6.213, 21.306], [-5.629, 13.473, 21.11], [-6.218, 8.819, 21.388], [-8.975, 14.213, 21.164], [0.491, 7.648, 21.303], [-0.177, 2.974, 21.325], [-2.916, 8.258, 21.133]]}, "structure_relaxed_in_r2scan": {"lattice_angstrom": [[4.002, 4.002, 0.0], [-12.006, 12.006, 0.0], [2.557, 1.123, 40.286]], "species": ["Ir", "Ir", "Ir", "Ir", "Y", "Y", "Y", "Y", "Y", "Ir", "Y", "Ir", "P", "P", "Y", "Ga", "P", "Y", "Ir", "P", "Y", "Ir", "P", "Y", "P", "Y", "Y", "Ga", "Ga", "Ga", "Ga", "Ga", "P", "P", "P", "P", "P", "P", "In", "In", "In", "In", "In", "In", "P", "P", "P", "P", "P", "P", "Ga", "Ga", "Ga", "Ga", "Ga", "Ga", "P", "P", "P", "P", "P", "P", "In", "In", "In", "In", "In", "In", "P", "P", "P", "P", "P", "P", "Ga", "Ga", "Ga", "Ga", "Ga", "Ga", "P", "P", "P", "P", "P", "P", "In", "In", "In", "In", "In", "In", "P", "P", "P", "P", "P", "P", "Ga", "Ga", "Ga", "Ga", "Ga", "Ga", "P", "P", "P", "P", "P", "P", "In", "In", "In", "In", "In", "In", "P", "P", "P", "P", "P", "P", "Ga", "Ga", "Ga", "Ga", "Ga", "Ga", "Y", "Y", "P", "P", "P", "P", "P", "Y", "Ir", "Y", "Ir", "Y", "P", "P", "Y", "Y", "Ir", "Y", "Y", "Ir", "Y", "Ir", "Y", "Ir", "Ir", "Ir", "Ir", "Ir", "Ir", "Ir", "Ir", "Ir", "Y", "Y", "Y", "Y", "Y", "Y", "Ir", "Ir", "Ir", "Ir", "Ir", "Ir", "Y", "Y", "Y", "Y", "Y", "Y"], "cartesian_positions_angstrom": [[-9.944, 12.711, -16.931], [-6.594, 11.958, -16.717], [-3.727, 6.845, -16.649], [-0.429, 6.235, -16.521], [-5.447, 9.092, -16.477], [-1.982, 9.133, -16.569], [0.96, 3.64, -16.479], [-2.468, 4.221, -16.466], [-8.66, 10.122, -16.523], [-0.924, 1.563, -16.459], [-7.901, 14.55, -16.434], [-3.888, 11.445, -15.586], [-4.177, 5.773, -14.518], [-0.561, 5.3, -14.397], [-10.717, 13.148, -14.429], [-2.851, 7.705, -14.307], [-4.133, 9.636, -13.917], [-6.364, 11.304, -13.971], [-0.34, 7.583, -13.866], [-8.12, 9.086, -13.853], [-1.788, 2.257, -13.809], [3.214, 3.361, -13.68], [0.809, 3.73, -13.382], [-6.01, 7.362, -13.241], [-8.342, 13.027, -13.061], [-10.115, 10.497, -12.509], [-2.414, 5.722, -12.267], [-0.262, 0.38, -11.517], [0.045, 7.211, -11.409], [-7.871, 9.086, -11.278], [0.192, 4.593, -11.183], [-8.02, 11.829, -11.003], [-5.939, 8.046, -10.417], [-2.01, 7.869, -10.329], [-1.931, 3.899, -10.159], [-5.877, 12.127, -10.141], [-10.224, 11.989, -10.011], [2.049, 4.043, -9.919], [-2.041, 9.969, -8.819], [-5.874, 9.954, -8.689], [-2.064, 6.044, -8.595], [1.986, 1.988, -8.506], [-10.019, 10.005, -8.439], [-2.004, 2.038, -8.427], [-3.94, 9.994, -7.067], [-7.91, 10.018, -7.059], [-0.063, 6.001, -7.001], [-4.089, 5.994, -7.08], [-8.03, 13.99, -6.964], [0.014, 2.01, -6.955], [-8.004, 8.004, -5.714], [-8.004, 12.006, -5.714], [-4.002, 4.002, -5.714], [-4.002, 8.004, -5.714], [0.0, 0.0, -5.714], [0.0, 4.002, -5.714], [-6.003, 12.006, -4.406], [-10.005, 12.006, -4.406], [-2.001, 8.004, -4.406], [-6.003, 8.004, -4.406], [2.001, 4.002, -4.406], [-2.001, 4.002, -4.406], [-6.003, 10.005, -2.857], [-10.005, 10.005, -2.857], [-2.001, 6.003, -2.857], [-6.003, 6.003, -2.857], [-10.005, 14.007, -2.857], [-2.001, 2.001, -2.857], [-4.002, 10.005, -1.308], [-8.004, 10.005, -1.308], [0.0, 6.003, -1.308], [-4.002, 6.003, -1.308], [-8.004, 14.007, -1.308], [0.0, 2.001, -1.308], [-8.004, 8.004, 0.0], [-8.004, 12.006, 0.0], [-4.002, 4.002, 0.0], [-4.002, 8.004, 0.0], [0.0, 0.0, 0.0], [0.0, 4.002, 0.0], [-6.003, 12.006, 1.308], [-10.005, 12.006, 1.308], [-2.001, 8.004, 1.308], [-6.003, 8.004, 1.308], [2.001, 4.002, 1.308], [-2.001, 4.002, 1.308], [-6.003, 10.005, 2.857], [-10.005, 10.005, 2.857], [-2.001, 6.003, 2.857], [-6.003, 6.003, 2.857], [-10.005, 14.007, 2.857], [-2.001, 2.001, 2.857], [-4.002, 10.005, 4.406], [-8.004, 10.005, 4.406], [0.0, 6.003, 4.406], [-4.002, 6.003, 4.406], [-8.004, 14.007, 4.406], [0.0, 2.001, 4.406], [-8.004, 8.004, 5.714], [-8.004, 12.006, 5.714], [-4.002, 4.002, 5.714], [-4.002, 8.004, 5.714], [0.0, 0.0, 5.714], [0.0, 4.002, 5.714], [-5.994, 12.02, 6.984], [-10.006, 11.994, 7.015], [-1.996, 7.959, 7.062], [-5.991, 7.982, 6.988], [1.976, 4.097, 7.024], [-1.992, 4.016, 7.076], [-6.009, 10.004, 8.477], [1.981, 2.064, 8.484], [-5.966, 6.0, 8.541], [-6.089, 13.973, 8.587], [2.023, 6.053, 8.7], [-1.958, 5.976, 8.697], [-7.962, 10.108, 10.012], [-4.01, 10.041, 10.055], [-8.097, 14.099, 10.109], [0.098, 1.525, 10.183], [-4.055, 6.032, 10.207], [0.015, 5.995, 10.374], [-9.283, 12.319, 11.031], [-8.066, 8.116, 11.142], [-4.106, 8.102, 11.372], [-0.266, 8.023, 11.515], [1.856, 5.035, 11.889], [0.264, 2.792, 12.074], [-7.416, 15.156, 12.67], [-7.68, 10.554, 12.888], [-6.058, 8.275, 12.822], [-5.734, 12.548, 12.84], [-2.34, 8.092, 12.977], [-9.601, 13.518, 13.319], [-2.884, 3.948, 13.438], [-4.074, 10.425, 13.686], [-1.313, 2.278, 13.832], [-4.397, 6.144, 13.832], [1.606, 3.633, 13.995], [-0.672, 5.632, 13.915], [-9.354, 11.734, 14.605], [3.352, 4.542, 15.245], [-5.762, 12.94, 15.858], [-6.274, 8.721, 16.122], [1.548, 5.236, 16.401], [-2.787, 8.24, 16.277], [-3.455, 3.829, 16.301], [-10.909, 11.531, 16.234], [-9.179, 13.942, 16.312], [-7.918, 11.118, 16.286], [-0.259, 3.138, 16.432], [-4.224, 10.661, 16.373], [-4.836, 6.296, 16.488], [-1.415, 5.774, 16.558], [-7.354, 13.75, 18.627], [-7.991, 9.116, 18.632], [1.365, 2.533, 18.775], [-1.227, 7.958, 18.834], [-1.888, 3.289, 18.858], [-4.608, 8.537, 18.76], [-9.347, 11.726, 18.786], [-6.0, 11.088, 18.74], [3.385, 4.529, 18.719], [-3.22, 5.938, 18.885], [0.114, 5.322, 18.97], [-2.61, 10.577, 18.826], [-7.66, 11.466, 21.216], [-4.34, 10.84, 21.26], [-10.968, 12.208, 21.292], [-1.561, 5.618, 21.41], [1.829, 4.946, 21.378], [-4.961, 6.204, 21.29], [-5.639, 13.467, 21.129], [-6.266, 8.799, 21.382], [-8.979, 14.191, 21.177], [0.469, 7.632, 21.321], [-0.2, 2.945, 21.312], [-2.936, 8.24, 21.176]]}}, {"contact_face": "(100)", "contact_strains_percent": [4.8, 4.8], "area_angstrom2": 64.1, "formula": "Ga20In16Ir20P40Y27", "electron_barrier_eV": 0.35, "hole_barrier_eV": 1.38, "interface_energy_J_per_m2": -0.55, "k_mesh": [4, 4, 1], "largest_force_eV_per_angstrom": 0.077, "relaxation_settled": true, "thickest_mixed_layer_angstrom": 1.6, "contact_atoms": 47, "contact_atoms_over_3.6_angstrom_from_the_semiconductors": 31, "structure_from_the_learned_potential": {"lattice_angstrom": [[8.004, 0.0, 0.0], [0.0, 8.004, 0.0], [0.705, -2.798, 43.167]], "species": ["Y", "Y", "Y", "Y", "Y", "Ir", "Ir", "Ir", "Ir", "Ir", "Y", "Y", "Y", "Y", "Y", "P", "P", "P", "P", "Y", "Ga", "Ga", "Ga", "Ga", "P", "P", "P", "P", "In", "In", "In", "In", "P", "P", "P", "P", "Ga", "Ga", "Ga", "Ga", "P", "P", "P", "P", "In", "In", "In", "In", "P", "P", "P", "P", "Ga", "Ga", "Ga", "Ga", "P", "P", "P", "P", "In", "In", "In", "In", "P", "P", "P", "P", "Ga", "Ga", "Ga", "Ga", "P", "P", "P", "P", "In", "In", "In", "In", "P", "P", "P", "P", "Ga", "Ga", "Ga", "Ga", "Y", "P", "P", "P", "P", "Y", "Y", "Y", "Y", "Y", "Ir", "Ir", "Ir", "Ir", "Ir", "Y", "Y", "Y", "Y", "Y", "Ir", "Ir", "Ir", "Ir", "Ir", "Y", "Y", "Y", "Y", "Y", "Ir", "Ir", "Ir", "Ir", "Ir"], "cartesian_positions_angstrom": [[3.858, 1.85, -18.419], [0.676, 0.236, -18.277], [5.483, 6.652, -18.256], [2.258, 5.04, -18.271], [7.067, 3.451, -18.271], [3.031, 7.382, -16.649], [1.456, 2.679, -16.629], [4.711, 4.375, -16.623], [6.37, 1.005, -16.599], [7.872, 5.807, -16.587], [3.965, 1.844, -15.336], [0.721, 0.328, -14.934], [7.038, 3.413, -14.932], [2.204, 5.123, -14.912], [5.566, 6.599, -14.906], [3.307, 7.76, -13.674], [4.352, 3.852, -13.53], [7.879, 5.966, -13.12], [0.08, 1.993, -12.695], [2.721, 1.966, -12.044], [7.855, 7.862, -11.528], [7.982, 4.132, -11.512], [3.902, 7.131, -11.403], [4.174, 4.732, -11.343], [5.863, -0.004, -10.226], [2.057, 4.019, -10.177], [1.912, 7.938, -10.162], [6.074, 4.07, -10.094], [5.967, 2.0, -8.642], [6.056, 6.072, -8.558], [1.955, 1.982, -8.544], [2.024, 5.985, -8.504], [8.019, 6.01, -7.004], [-0.056, 1.993, -7.047], [4.044, 6.006, -7.022], [3.994, 1.998, -7.049], [0.0, 0.0, -5.714], [0.0, 4.002, -5.714], [4.002, 8.004, -5.714], [4.002, 4.002, -5.714], [6.003, 0.0, -4.406], [6.003, 4.002, -4.406], [2.001, 8.004, -4.406], [2.001, 4.002, -4.406], [6.003, 6.003, -2.857], [6.003, 2.001, -2.857], [2.001, 6.003, -2.857], [2.001, 2.001, -2.857], [8.004, 6.003, -1.308], [0.0, 2.001, -1.308], [4.002, 6.003, -1.308], [4.002, 2.001, -1.308], [0.0, 0.0, 0.0], [0.0, 4.002, 0.0], [4.002, 8.004, 0.0], [4.002, 4.002, 0.0], [6.003, 0.0, 1.308], [6.003, 4.002, 1.308], [2.001, 8.004, 1.308], [2.001, 4.002, 1.308], [6.003, 6.003, 2.857], [6.003, 2.001, 2.857], [2.001, 6.003, 2.857], [2.001, 2.001, 2.857], [8.004, 6.003, 4.406], [0.0, 2.001, 4.406], [4.002, 6.003, 4.406], [4.002, 2.001, 4.406], [0.0, 0.0, 5.714], [0.0, 4.002, 5.714], [4.002, 8.004, 5.714], [4.002, 4.002, 5.714], [6.011, -0.06, 7.047], [6.006, 3.99, 7.047], [1.995, 8.01, 7.004], [2.0, 4.04, 7.023], [2.022, 2.018, 8.501], [6.023, 1.953, 8.543], [1.932, 6.05, 8.563], [6.008, 5.963, 8.639], [3.938, 6.057, 10.094], [0.068, 1.89, 10.16], [3.988, 2.042, 10.176], [8.006, 5.839, 10.229], [3.282, 4.156, 11.35], [0.886, 3.876, 11.399], [3.878, 7.968, 11.506], [0.143, 7.834, 11.524], [6.045, 2.71, 12.045], [6.013, 0.069, 12.693], [2.04, 7.863, 13.111], [4.162, 4.334, 13.538], [0.252, 3.289, 13.67], [2.897, 2.177, 14.911], [1.421, 5.546, 14.908], [7.692, 0.698, 14.928], [4.612, 7.017, 14.931], [6.176, 3.938, 15.341], [2.209, 7.842, 16.577], [7.012, 6.345, 16.6], [3.651, 4.686, 16.638], [0.642, 3.002, 16.638], [5.33, 1.433, 16.632], [2.974, 2.233, 18.274], [1.366, 5.457, 18.27], [4.567, 7.045, 18.262], [7.782, 0.654, 18.275], [6.165, 3.839, 18.424], [3.766, 4.642, 19.962], [0.57, 3.049, 19.935], [5.378, 1.451, 19.958], [2.169, 7.849, 19.949], [6.973, 6.254, 19.931], [1.367, 5.451, 21.58], [6.175, 3.854, 21.636], [2.973, 2.243, 21.584], [7.775, 0.646, 21.584], [4.575, 7.05, 21.537], [3.771, 4.649, 23.227], [0.576, 3.044, 23.199], [5.372, 1.447, 23.224], [2.172, 7.846, 23.216], [6.981, 6.259, 23.236]]}, "structure_relaxed_in_r2scan": {"lattice_angstrom": [[8.004, 0.0, 0.0], [0.0, 8.004, 0.0], [0.702, -2.803, 43.28]], "species": ["Y", "Y", "Y", "Y", "Y", "Ir", "Ir", "Ir", "Ir", "Ir", "Y", "Y", "Y", "Y", "Y", "P", "P", "P", "P", "Y", "Ga", "Ga", "Ga", "Ga", "P", "P", "P", "P", "In", "In", "In", "In", "P", "P", "P", "P", "Ga", "Ga", "Ga", "Ga", "P", "P", "P", "P", "In", "In", "In", "In", "P", "P", "P", "P", "Ga", "Ga", "Ga", "Ga", "P", "P", "P", "P", "In", "In", "In", "In", "P", "P", "P", "P", "Ga", "Ga", "Ga", "Ga", "P", "P", "P", "P", "In", "In", "In", "In", "P", "P", "P", "P", "Ga", "Ga", "Ga", "Ga", "Y", "P", "P", "P", "P", "Y", "Y", "Y", "Y", "Y", "Ir", "Ir", "Ir", "Ir", "Ir", "Y", "Y", "Y", "Y", "Y", "Ir", "Ir", "Ir", "Ir", "Ir", "Y", "Y", "Y", "Y", "Y", "Ir", "Ir", "Ir", "Ir", "Ir"], "cartesian_positions_angstrom": [[3.855, 1.845, -18.49], [0.676, 0.239, -18.352], [5.478, 6.668, -18.297], [2.252, 5.044, -18.325], [7.061, 3.447, -18.341], [2.991, 7.396, -16.711], [1.444, 2.687, -16.674], [4.708, 4.354, -16.704], [6.38, 1.01, -16.644], [7.855, 5.789, -16.695], [3.956, 1.845, -15.36], [0.741, 0.328, -14.988], [7.04, 3.386, -14.975], [2.194, 5.153, -14.929], [5.602, 6.569, -14.915], [3.35, 7.738, -13.668], [4.343, 3.858, -13.513], [7.906, 5.978, -13.032], [0.098, 1.982, -12.719], [2.753, 1.944, -12.057], [7.872, 7.882, -11.512], [7.982, 4.101, -11.519], [3.895, 7.164, -11.391], [4.162, 4.735, -11.339], [5.88, -0.0, -10.196], [2.045, 4.01, -10.164], [1.901, 7.951, -10.118], [6.078, 4.061, -10.088], [5.972, 1.999, -8.642], [6.068, 6.068, -8.57], [1.969, 1.986, -8.554], [2.018, 5.974, -8.526], [8.024, 6.007, -6.986], [-0.046, 1.999, -7.033], [4.044, 6.004, -7.021], [3.999, 2.001, -7.033], [0.0, 0.0, -5.714], [0.0, 4.002, -5.714], [4.002, 8.004, -5.714], [4.002, 4.002, -5.714], [6.003, 0.0, -4.406], [6.003, 4.002, -4.406], [2.001, 8.004, -4.406], [2.001, 4.002, -4.406], [6.003, 6.003, -2.857], [6.003, 2.001, -2.857], [2.001, 6.003, -2.857], [2.001, 2.001, -2.857], [8.004, 6.003, -1.308], [0.0, 2.001, -1.308], [4.002, 6.003, -1.308], [4.002, 2.001, -1.308], [0.0, 0.0, 0.0], [0.0, 4.002, 0.0], [4.002, 8.004, 0.0], [4.002, 4.002, 0.0], [6.003, 0.0, 1.308], [6.003, 4.002, 1.308], [2.001, 8.004, 1.308], [2.001, 4.002, 1.308], [6.003, 6.003, 2.857], [6.003, 2.001, 2.857], [2.001, 6.003, 2.857], [2.001, 2.001, 2.857], [8.004, 6.003, 4.406], [0.0, 2.001, 4.406], [4.002, 6.003, 4.406], [4.002, 2.001, 4.406], [0.0, 0.0, 5.714], [0.0, 4.002, 5.714], [4.002, 8.004, 5.714], [4.002, 4.002, 5.714], [6.008, -0.054, 7.029], [6.005, 3.993, 7.035], [1.996, 8.016, 6.983], [2.001, 4.036, 7.019], [2.03, 2.008, 8.52], [6.026, 1.957, 8.549], [1.935, 6.06, 8.566], [6.009, 5.967, 8.641], [3.943, 6.069, 10.079], [0.061, 1.882, 10.123], [4.0, 2.023, 10.148], [8.009, 5.858, 10.196], [3.286, 4.143, 11.322], [0.857, 3.872, 11.386], [3.911, 7.967, 11.512], [0.129, 7.849, 11.51], [6.049, 2.735, 12.053], [6.031, 0.076, 12.702], [2.038, 7.891, 13.041], [4.146, 4.336, 13.491], [0.264, 3.324, 13.656], [2.877, 2.19, 14.918], [1.45, 5.562, 14.898], [7.676, 0.722, 14.963], [4.635, 7.012, 14.948], [6.157, 3.939, 15.346], [2.218, 7.834, 16.664], [7.015, 6.358, 16.619], [3.662, 4.693, 16.7], [0.622, 2.977, 16.676], [5.318, 1.431, 16.65], [2.971, 2.238, 18.304], [1.348, 5.453, 18.291], [4.575, 7.04, 18.293], [7.77, 0.661, 18.316], [6.167, 3.838, 18.471], [3.752, 4.636, 19.99], [0.571, 3.054, 19.985], [5.372, 1.45, 19.982], [2.163, 7.848, 19.98], [6.975, 6.259, 19.973], [1.365, 5.447, 21.613], [6.175, 3.854, 21.689], [2.967, 2.243, 21.626], [7.771, 0.652, 21.626], [4.57, 7.046, 21.568], [3.773, 4.644, 23.258], [0.573, 3.046, 23.265], [5.364, 1.457, 23.261], [2.17, 7.846, 23.262], [6.974, 6.254, 23.271]]}}, {"contact_face": "(110)", "contact_strains_percent": [3.1, -5.8], "area_angstrom2": 80.1, "formula": "Ga24In20Ir25P51Y31", "electron_barrier_eV": 0.68, "hole_barrier_eV": 1.06, "interface_energy_J_per_m2": -0.53, "rough_electron_barriers_at_the_semiconductors_upper_and_lower_faces_from_the_field_in_its_middle_eV": [0.48, 0.88], "k_mesh": [6, 2, 1], "largest_force_eV_per_angstrom": 0.103, "relaxation_settled": true, "thickest_mixed_layer_angstrom": 3.4, "contact_atoms": 56, "contact_atoms_over_3.6_angstrom_from_the_semiconductors": 28, "structure_from_the_learned_potential": {"lattice_angstrom": [[4.002, 4.002, 0.0], [-12.006, 8.004, 0.0], [-0.925, -1.045, 41.194]], "species": ["Y", "Y", "Ir", "Y", "Ir", "Ir", "Y", "Ir", "Y", "Ir", "Ir", "Ir", "P", "Y", "Y", "P", "Y", "Y", "P", "Y", "P", "P", "Ga", "Ga", "Ga", "Ga", "P", "P", "P", "P", "P", "In", "In", "In", "In", "In", "P", "P", "P", "P", "P", "Ga", "Ga", "Ga", "Ga", "Ga", "P", "P", "P", "P", "P", "In", "In", "In", "In", "In", "P", "P", "P", "P", "P", "Ga", "Ga", "Ga", "Ga", "Ga", "P", "P", "P", "P", "P", "In", "In", "In", "In", "In", "P", "P", "P", "P", "P", "Ga", "Ga", "Ga", "Ga", "Ga", "P", "P", "P", "P", "P", "In", "In", "In", "In", "In", "P", "P", "P", "P", "P", "Ga", "Ga", "Ga", "Y", "Ga", "P", "Ga", "P", "P", "Y", "Y", "P", "Ir", "Y", "Y", "Y", "Ir", "P", "Ir", "P", "Y", "Ir", "Ir", "Y", "Y", "Ir", "Ir", "Ir", "Y", "Y", "Ir", "Ir", "Ir", "Ir", "Ir", "Y", "Y", "Y", "Y", "Y", "Ir", "Ir", "Ir", "Ir", "Ir", "Y", "Y", "Y", "Y", "Y"], "cartesian_positions_angstrom": [[-3.75, 8.694, -16.567], [-1.192, 3.072, -16.572], [-8.86, 7.909, -16.486], [1.945, 2.413, -16.366], [-2.242, 5.772, -16.447], [0.8, 5.14, -16.431], [-4.358, 3.844, -16.281], [-0.126, 0.442, -16.442], [-6.847, 9.917, -16.051], [-6.292, 7.037, -15.889], [-4.096, 6.475, -14.849], [-8.319, 6.394, -14.465], [0.214, 2.83, -13.968], [2.233, 4.823, -13.841], [-1.699, 4.931, -13.735], [-3.763, 2.887, -13.451], [-9.902, 8.332, -13.231], [-6.134, 4.59, -13.317], [-8.079, 10.548, -13.187], [-6.112, 8.315, -12.96], [-3.903, 6.38, -12.559], [-8.049, 6.25, -12.206], [-0.02, 2.742, -11.506], [-3.852, 4.143, -11.399], [3.834, 4.058, -11.122], [-3.907, 8.216, -10.887], [-1.843, 3.944, -10.27], [-10.036, 8.036, -10.226], [1.73, 3.863, -10.196], [-6.044, 8.063, -10.077], [-5.78, 4.046, -9.981], [-2.068, 1.932, -8.639], [-6.016, 10.091, -8.602], [-10.041, 9.921, -8.551], [-1.934, 5.912, -8.586], [-5.976, 6.126, -8.491], [-8.02, 6.013, -7.014], [0.013, 5.997, -7.008], [-3.942, 6.0, -7.022], [-8.016, 10.013, -7.028], [-0.062, 1.991, -7.039], [-8.004, 8.004, -5.714], [-4.002, 4.002, -5.714], [-4.002, 8.004, -5.714], [0.0, 0.0, -5.714], [0.0, 4.002, -5.714], [-10.005, 8.004, -4.406], [-2.001, 8.004, -4.406], [-6.003, 8.004, -4.406], [2.001, 4.002, -4.406], [-2.001, 4.002, -4.406], [-6.003, 10.005, -2.857], [-2.001, 6.003, -2.857], [-6.003, 6.003, -2.857], [2.001, 2.001, -2.857], [-2.001, 2.001, -2.857], [-8.004, 6.003, -1.308], [0.0, 6.003, -1.308], [-4.002, 6.003, -1.308], [-8.004, 10.005, -1.308], [0.0, 2.001, -1.308], [-8.004, 8.004, 0.0], [-4.002, 4.002, 0.0], [-4.002, 8.004, 0.0], [0.0, 0.0, 0.0], [0.0, 4.002, 0.0], [-10.005, 8.004, 1.308], [-2.001, 8.004, 1.308], [-6.003, 8.004, 1.308], [2.001, 4.002, 1.308], [-2.001, 4.002, 1.308], [-6.003, 10.005, 2.857], [-2.001, 6.003, 2.857], [-6.003, 6.003, 2.857], [2.001, 2.001, 2.857], [-2.001, 2.001, 2.857], [-8.004, 6.003, 4.406], [0.0, 6.003, 4.406], [-4.002, 6.003, 4.406], [-8.004, 10.005, 4.406], [0.0, 2.001, 4.406], [-8.004, 8.004, 5.714], [-4.002, 4.002, 5.714], [-4.002, 8.004, 5.714], [0.0, 0.0, 5.714], [0.0, 4.002, 5.714], [-10.01, 8.018, 7.026], [-1.977, 7.958, 7.019], [-6.018, 7.978, 6.982], [1.987, 4.061, 7.052], [-1.991, 3.97, 7.08], [-6.038, 9.972, 8.482], [-6.004, 5.98, 8.498], [1.892, 2.043, 8.532], [-1.864, 5.995, 8.616], [-2.144, 1.999, 8.71], [-3.989, 5.947, 9.968], [-8.041, 10.058, 10.016], [-8.044, 5.879, 10.038], [-0.034, 2.068, 10.206], [-0.041, 6.016, 10.547], [-8.058, 7.979, 11.082], [-3.911, 7.789, 11.321], [-11.885, 8.052, 11.371], [-3.047, 4.437, 12.029], [0.277, 3.925, 11.737], [-6.089, 7.788, 12.474], [-1.788, 7.45, 12.878], [-9.916, 7.919, 12.758], [2.353, 3.935, 12.958], [-8.113, 5.884, 13.319], [-7.789, 9.76, 13.632], [-1.41, 3.803, 14.106], [-4.024, 4.123, 14.681], [-4.772, 6.879, 14.78], [0.614, 1.545, 14.789], [0.937, 5.513, 14.779], [-1.952, 6.02, 14.907], [-6.342, 4.418, 15.252], [2.736, 3.344, 15.246], [-5.857, 9.378, 15.498], [-1.875, 4.151, 17.154], [-2.863, 7.204, 17.304], [-0.652, 1.521, 17.368], [-7.344, 10.833, 17.34], [-8.018, 6.172, 17.33], [-5.946, 7.966, 17.431], [-9.5, 8.959, 17.346], [-0.035, 6.315, 17.301], [-4.864, 5.235, 17.582], [1.335, 3.57, 17.608], [-8.965, 11.238, 19.89], [-5.693, 10.497, 19.802], [-0.273, 4.062, 19.826], [-3.342, 4.834, 19.881], [-6.5, 5.758, 19.88], [-10.961, 9.202, 19.858], [-7.736, 8.515, 19.834], [-2.202, 2.034, 19.826], [-1.372, 6.823, 19.836], [-4.485, 7.755, 19.917], [-9.358, 8.899, 22.358], [-6.154, 8.169, 22.278], [-0.554, 1.687, 22.264], [0.244, 6.56, 22.292], [-2.905, 7.252, 22.336], [-7.367, 10.903, 22.338], [-8.12, 6.203, 22.432], [1.44, 3.657, 22.293], [-1.698, 4.497, 22.279], [-4.96, 5.255, 22.391]]}, "structure_relaxed_in_r2scan": {"lattice_angstrom": [[4.002, 4.002, 0.0], [-12.006, 8.004, 0.0], [-0.922, -1.09, 41.203]], "species": ["Y", "Y", "Ir", "Y", "Ir", "Ir", "Y", "Ir", "Y", "Ir", "Ir", "Ir", "P", "Y", "Y", "P", "Y", "Y", "P", "Y", "P", "P", "Ga", "Ga", "Ga", "Ga", "P", "P", "P", "P", "P", "In", "In", "In", "In", "In", "P", "P", "P", "P", "P", "Ga", "Ga", "Ga", "Ga", "Ga", "P", "P", "P", "P", "P", "In", "In", "In", "In", "In", "P", "P", "P", "P", "P", "Ga", "Ga", "Ga", "Ga", "Ga", "P", "P", "P", "P", "P", "In", "In", "In", "In", "In", "P", "P", "P", "P", "P", "Ga", "Ga", "Ga", "Ga", "Ga", "P", "P", "P", "P", "P", "In", "In", "In", "In", "In", "P", "P", "P", "P", "P", "Ga", "Ga", "Ga", "Y", "Ga", "P", "Ga", "P", "P", "Y", "Y", "P", "Ir", "Y", "Y", "Y", "Ir", "P", "Ir", "P", "Y", "Ir", "Ir", "Y", "Y", "Ir", "Ir", "Ir", "Y", "Y", "Ir", "Ir", "Ir", "Ir", "Ir", "Y", "Y", "Y", "Y", "Y", "Ir", "Ir", "Ir", "Ir", "Ir", "Y", "Y", "Y", "Y", "Y"], "cartesian_positions_angstrom": [[-3.823, 8.666, -16.523], [-1.18, 3.165, -16.52], [-8.866, 7.98, -16.407], [1.927, 2.498, -16.429], [-2.268, 5.817, -16.389], [0.83, 5.208, -16.543], [-4.389, 3.882, -16.307], [-0.104, 0.492, -16.5], [-6.853, 9.954, -16.073], [-6.346, 6.937, -15.874], [-4.153, 6.453, -14.791], [-8.336, 6.449, -14.384], [0.205, 2.837, -13.881], [2.201, 4.825, -13.905], [-1.718, 4.93, -13.641], [-3.764, 2.891, -13.431], [-9.947, 8.462, -13.322], [-6.127, 4.632, -13.364], [-8.062, 10.591, -13.176], [-6.104, 8.36, -12.964], [-3.89, 6.391, -12.496], [-8.028, 6.28, -12.142], [-0.019, 2.692, -11.449], [-3.866, 4.124, -11.373], [3.857, 4.071, -11.094], [-3.907, 8.236, -10.866], [-1.845, 3.929, -10.26], [-10.005, 8.021, -10.222], [1.738, 3.855, -10.193], [-6.05, 8.041, -10.079], [-5.784, 4.03, -9.974], [-2.075, 1.909, -8.645], [-6.018, 10.08, -8.614], [-10.025, 9.914, -8.558], [-1.925, 5.896, -8.595], [-5.974, 6.102, -8.494], [-8.021, 6.01, -7.012], [0.014, 5.996, -7.001], [-3.938, 5.999, -7.022], [-8.006, 10.01, -7.019], [-0.056, 1.988, -7.04], [-8.004, 8.004, -5.714], [-4.002, 4.002, -5.714], [-4.002, 8.004, -5.714], [0.0, 0.0, -5.714], [0.0, 4.002, -5.714], [-10.005, 8.004, -4.406], [-2.001, 8.004, -4.406], [-6.003, 8.004, -4.406], [2.001, 4.002, -4.406], [-2.001, 4.002, -4.406], [-6.003, 10.005, -2.857], [-2.001, 6.003, -2.857], [-6.003, 6.003, -2.857], [2.001, 2.001, -2.857], [-2.001, 2.001, -2.857], [-8.004, 6.003, -1.308], [0.0, 6.003, -1.308], [-4.002, 6.003, -1.308], [-8.004, 10.005, -1.308], [0.0, 2.001, -1.308], [-8.004, 8.004, 0.0], [-4.002, 4.002, 0.0], [-4.002, 8.004, 0.0], [0.0, 0.0, 0.0], [0.0, 4.002, 0.0], [-10.005, 8.004, 1.308], [-2.001, 8.004, 1.308], [-6.003, 8.004, 1.308], [2.001, 4.002, 1.308], [-2.001, 4.002, 1.308], [-6.003, 10.005, 2.857], [-2.001, 6.003, 2.857], [-6.003, 6.003, 2.857], [2.001, 2.001, 2.857], [-2.001, 2.001, 2.857], [-8.004, 6.003, 4.406], [0.0, 6.003, 4.406], [-4.002, 6.003, 4.406], [-8.004, 10.005, 4.406], [0.0, 2.001, 4.406], [-8.004, 8.004, 5.714], [-4.002, 4.002, 5.714], [-4.002, 8.004, 5.714], [0.0, 0.0, 5.714], [0.0, 4.002, 5.714], [-10.006, 8.03, 7.015], [-1.98, 7.943, 7.02], [-6.013, 7.966, 6.986], [1.996, 4.072, 7.034], [-1.992, 3.985, 7.082], [-6.025, 9.976, 8.475], [-5.998, 5.958, 8.518], [1.932, 2.061, 8.531], [-1.854, 5.989, 8.666], [-2.109, 2.003, 8.723], [-3.989, 5.919, 10.001], [-8.01, 10.08, 10.022], [-8.046, 5.904, 10.031], [0.009, 2.096, 10.182], [0.005, 6.031, 10.534], [-8.055, 7.989, 11.074], [-3.946, 7.792, 11.315], [-11.84, 8.099, 11.36], [-3.03, 4.44, 12.133], [0.293, 3.932, 11.75], [-6.122, 7.791, 12.475], [-1.854, 7.367, 12.857], [-9.878, 7.946, 12.745], [2.394, 3.936, 12.886], [-8.111, 5.872, 13.356], [-7.776, 9.809, 13.581], [-1.039, 3.796, 13.912], [-4.242, 4.149, 14.664], [-4.847, 6.904, 14.805], [0.718, 1.616, 14.764], [1.054, 5.687, 14.668], [-1.949, 5.836, 14.812], [-6.486, 4.296, 15.249], [2.79, 3.507, 15.186], [-5.894, 9.454, 15.49], [-1.929, 4.183, 17.123], [-2.931, 7.123, 17.249], [-0.65, 1.56, 17.303], [-7.375, 10.876, 17.34], [-8.066, 6.146, 17.352], [-6.037, 7.957, 17.385], [-9.449, 8.94, 17.372], [-0.071, 6.294, 17.202], [-4.951, 5.188, 17.546], [1.315, 3.614, 17.526], [-8.973, 11.271, 19.838], [-5.718, 10.516, 19.83], [-0.271, 4.08, 19.79], [-3.368, 4.869, 19.831], [-6.513, 5.78, 19.883], [-10.976, 9.238, 19.834], [-7.743, 8.521, 19.841], [-2.215, 2.077, 19.782], [-1.382, 6.834, 19.818], [-4.498, 7.771, 19.877], [-9.357, 8.92, 22.361], [-6.152, 8.153, 22.315], [-0.568, 1.722, 22.26], [0.246, 6.544, 22.295], [-2.958, 7.28, 22.345], [-7.36, 10.918, 22.339], [-8.132, 6.176, 22.449], [1.44, 3.705, 22.246], [-1.743, 4.525, 22.275], [-4.967, 5.245, 22.349]]}}], "notes_on_the_results": {"notes": ["in cells 1, 2, 3 and 4 the two interfaces together are rich in the semiconductor's anions, as the search could choose among a face's endings and add atoms; a real contact with fewer to draw on could have another barrier", "the chemical potentials given are in the middle of the range that the two crystals allow; the search could add or remove atoms at those, as if from a reservoir, and the interface energy includes what that gained; had the two crystals been their only source, with pure elements left over, the same cells would give about 0.3 J/m², or less if those elements reacted in turn", "in all of its cells the two crystals have mixed, so the interface isn't abrupt: the barrier there is that of the mixed layer found, and not of the contact's own crystal and face, and the interface energy includes the heat of that reaction, as far as this thin cell and short search let it go"]}, "run_times": ["structure search with the learned potential PET-MAD, 5 runs (123 to 181 atoms): 367 to 714 s each on 16 vCPUs (AMD EPYC, Intel Xeon).", "r²SCAN relaxation in our DFT code, 4 runs (123 to 180 atoms): 108 to 598 s each on 16 vCPUs (AMD EPYC).", "r²SCAN single point in our DFT code (180 atoms): 433 s on 60 vCPUs (AMD EPYC).", "r²SCAN single point in our DFT code (178 atoms): 223 s on 60 vCPUs (AMD EPYC).", "r²SCAN single point in our DFT code, 2 runs (123 to 151 atoms): 163 to 237 s each on 16 vCPUs (AMD EPYC)."]}